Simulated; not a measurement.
{"stack_from_the_bottom_up": "Ir(111) | 4 atomic planes of RuAl(110) | Ir(111)", "subject": "The electrical resistance and the adhesion of a thin crystalline layer between two conductors, as at the floor of a via in a chip's wiring.", "series": ["Conductors on both sides of 4 atomic planes of RuAl(110) (what changes is the conductor, and with it the match of the lattices)", "Liners between two crystals of Ir(111) (what changes is the liner, which is one sheet, a film of about 1 nm, or a few such films)"], "method": {"structure": "Plane-wave PAW r²SCAN in our DFT code, at 0 K, with a smooth cutoff centred on 570 eV and no spin–orbit coupling. The slab has 214 atoms and 98 Å², with vacuum beyond it and a dipole correction. Its crystals share one plane lattice, at which each bulk was relaxed along the normal. Each lead's outer planes keep that bulk's spacing, and the upper ones move as one block. The rest was relaxed with 8 k-points in the plane and 0.2 eV of Gaussian smearing, without spin.", "search": "The learned potentials PET-MAD-XS and PET-MAD proposed forms, in 360 relaxations and short anneals. Those varied each crystal's translation and twin, and the number of each lead's atoms at its face (by whole formula units), which come from or go to its bulk. 2 of 2 independent searches ended within 0.01 J/m² of PET-MAD's lowest. r²SCAN relaxed 3 forms, and the lowest that kept both leads' crystals whole is given. The faces, their terminations and orientation, and the repeat were chosen, and not searched. The interfaces were kept sharp, so mixing and reaction weren't tried.", "resistance": "Landauer transmission at zero bias between two semi-infinite perfect crystals, from plane-wave PAW DFT in our DFT code, in r²SCAN, PBEsol, LAK (the meta-GGA of Lebeda, Aschebrock and Kümmel) and PBEsol+SOC (with spin–orbit coupling), all on one structure. The junction's potential comes from a slab of 364 atoms, with about 15 Å or more of each crystal, k-points that span 38 Å or more, a Gaussian smearing of 0.1 eV and no search for lower electronic states. Each crystal's potential comes from a bulk run of its own. The plane waves fade out smoothly around 570 eV in r²SCAN, 360 eV in PBEsol, 570 eV in LAK and 360 eV in PBEsol+SOC. The conductance per area, G, is averaged over the electrons' energies at 300 K, with the atoms at rest, and is summed over 58 inequivalent k-points in r²SCAN, on a fixed mesh of 14×8. With G₁ and G₂ the perfect crystals' ballistic conductances, the specific resistance is 1/G − (1/G₁ + 1/G₂)/2, a formula that takes the arriving electrons' directions to be randomised. 1 fΩ m² is 10⁻¹⁵ Ω m².", "adhesion": "The work of adhesion parts two materials. A bare lead is left with a perfect, pure face, for which any atoms come from or go to its bulk, and a film stays on its other side. The stack has the same layers from both ends, so only its upper side was parted. Each half keeps the stack's plane lattice, and was shaken and relaxed by r²SCAN, with no search for reconstructions. The energies are single points with 18 k-points and 0.15 eV of smearing, extrapolated to none, each with a search for lower electronic states, which tries other magnetic orders in r²SCAN only. PBEsol and RPBE use r²SCAN's structures, scaled evenly to their own mean volume of the two leads."}, "checks_and_errors": {"resistance": "This method missed its lab check. On sharp joins of 27 pairs of elemental metals, the main method differed from the resistances measured in cold, mostly sputtered multilayers by a factor of 1.8 on average, with 16 too high, and several off by over threefold. A magnet counted by a quarter of the sum of its two spins' resistances. Without the 4 pairs that mix most in those samples the mean factor was 1.6. Where two pairs' measurements differ by over 75%, it ordered them rightly 83% of the time. Through a layer of h-BN it was many orders of magnitude under the one measurement, whose transferred sheet may not have been in clean contact. We found no usable measurement for a conducting liner, a residue or a compound's join. As a second code, SIESTA with TBtrans repeated 88 of our smaller junctions in PBEsol, on the same structures and by the same formula. Of those, 53 had a liner or residue, and 81 were drawn at random. It gave no result on 2 more. It hadn't finished 2 more. Our DFT code's whole resistance differed from SIESTA's by a median 1.9%, and by at most 17%.", "adhesion": "Works of adhesion missed our lab check, on 12 similar pairs, nearly all with Cu. Clean cells at 0 K differed from the measurements, most of which were made hot, by 99% of their size on average (10 too high).", "our_tests_of_these_stacks": "In 12 stacks, longer leads with refined k-points moved the resistance by under 4%, but by 9% through graphene. In eight, denser k-points moved the work by under 1%. Relaxing 4 Å more of each lead moved the work by up to 3%, and the resistance by up to 4% in six joins and by 5, 9 and 21% through three crystalline films. In 11 such stacks drawn at random, a search of twice the effort from another seed found a form over 0.01 J/m² lower once, by 0.08 J/m². The match matters more: Mo(001) | TiN(001) | Mo(001) had about three times the resistance and twice the adhesion with Mo[100] along TiN[110], atom for atom, as with their cube axes aligned, at 8:9 cells.", "limits": "The film has no vacancies or grain boundaries, and its atoms are at rest, so it lacks a real film's own resistivity, and its resistance needn't rise with its thickness. A real liner is often amorphous, off its formula or oxidised. A small repeat has no widely spaced misfit dislocations, and fixes the crystals' orientation and strain."}, "layers_in_r²SCAN": {"lower Ir": {"crystal": "fcc", "surface_cells": 15, "principal_strains_in_the_plane_percent": [1.1, 0.5], "strain_along_the_normal_percent": -0.4}, "RuAl": {"crystal": "CsCl type", "surface_cells": 8, "principal_strains_in_the_plane_percent": [-0.9, -2.2], "height_from_its_lowest_atom_to_its_highest_A": 6.53, "mean_and_largest_distance_of_an_atom_from_its_crystal's_site_A": [0.07, 0.15], "least_angle_between_its_closest_rows_and_those_of_the_crystal_below_deg": 0}, "upper Ir": {"crystal": "fcc", "surface_cells": 15, "principal_strains_in_the_plane_percent": [1.1, 0.5], "strain_along_the_normal_percent": -0.4, "least_angle_between_its_closest_rows_and_those_of_the_crystal_below_deg": 0, "orientation": "the lower lead's, turned by 180° about the normal"}, "atoms_added_to_the_lower_and_the_upper_lead's_perfect_face": [0, 0]}, "resistance": {"by_method": {"r²SCAN": {"specific_resistance_fOhm_m2": 2.09, "conductance_per_fOhm_m2": 0.381, "perfect_crystal's_ballistic_conductance_per_fOhm_m2": 1.86, "percent_of_channels_reflected": 79.5, "change_in_the_resistance_on_every_other_k_point_percent": -0.9}, "PBEsol": {"specific_resistance_fOhm_m2": 1.92, "conductance_per_fOhm_m2": 0.4076, "perfect_crystal's_ballistic_conductance_per_fOhm_m2": 1.89, "percent_of_channels_reflected": 78.4, "change_in_the_resistance_on_every_other_k_point_percent": -1.8}, "LAK": {"specific_resistance_fOhm_m2": 2.27, "conductance_per_fOhm_m2": 0.3545, "perfect_crystal's_ballistic_conductance_per_fOhm_m2": 1.83, "percent_of_channels_reflected": 80.6, "change_in_the_resistance_on_every_other_k_point_percent": -0.4}, "PBEsol+SOC": {"specific_resistance_fOhm_m2": 1.99, "conductance_per_fOhm_m2": 0.3925, "perfect_crystal's_ballistic_conductance_per_fOhm_m2": 1.79, "percent_of_channels_reflected": 78.1, "change_in_the_resistance_on_every_other_k_point_percent": -1.6}}, "range_across_methods_as_percent_of_their_mean": 17.0, "what_it_adds_to_a_via_of_10_by_10_nm_in_r²SCAN_ohm": 20.9}, "adhesion": {"RuAl | upper Ir": {"work_of_adhesion_J_m2": {"r²SCAN": 4.72, "PBEsol": 4.96, "RPBE": 3.94}, "work_functions_of_the_parted_faces_in_r²SCAN_eV": {"lower half": 4.81, "upper half": 5.54}}}, "with_copper_for_comparison": {"Cu(111) | 4 atomic planes of RuAl(110) | Cu(111)": {"specific_resistance_fOhm_m2": {"r²SCAN": 1.92, "PBEsol": 1.72, "LDA": 1.71}, "work_of_adhesion_J_m2": {"r²SCAN": 3.15, "PBEsol": 3.33, "RPBE": 2.44}, "notes": ["r²SCAN's resistance is with spin, and with moments of up to 0.3 μB at or near the film. Without spin the same structure has 1.76 fΩ m² (8% less). PBEsol and LDA lost those moments, which may be an artefact of r²SCAN, so the value without spin is the one to compare across methods."]}}, "bonds_and_charges_in_r²SCAN": {"lower Ir | RuAl": {"spacing_of_the_two_first_layers_A": 2.22, "their_ranges_of_heights_A": [0.21, 0.14], "pairs_of_the_two_materials": {"Ir-Al": {"shortest_A": 2.6, "within_3.14_A": {"per_nm2": 21.5, "mean_A": 2.73}}, "Ir-Ru": {"shortest_A": 2.58, "within_3.43_A": {"per_nm2": 27.7, "mean_A": 2.8}}}, "atoms_at_the_interface": {"lower Ir": {"Ir": {"atoms": 15, "mean_bader_charge_e": -0.36}}, "RuAl": {"Ru": {"atoms": 8, "mean_bader_charge_e": -1.4}, "Al": {"atoms": 8, "mean_bader_charge_e": 2.18}}}}, "RuAl | upper Ir": {"spacing_of_the_two_first_layers_A": 2.22, "their_ranges_of_heights_A": [0.14, 0.2], "pairs_of_the_two_materials": {"Al-Ir": {"shortest_A": 2.6, "within_3.14_A": {"per_nm2": 22.5, "mean_A": 2.74}}, "Ru-Ir": {"shortest_A": 2.58, "within_3.43_A": {"per_nm2": 26.6, "mean_A": 2.77}}}, "atoms_at_the_interface": {"RuAl": {"Ru": {"atoms": 8, "mean_bader_charge_e": -1.4}, "Al": {"atoms": 8, "mean_bader_charge_e": 2.18}}, "upper Ir": {"Ir": {"atoms": 15, "mean_bader_charge_e": -0.36}}}}, "the leads' deeper relaxed planes": {"lower Ir": {"Ir": {"atoms": 30, "mean_bader_charge_e": 0.0}}, "upper Ir": {"Ir": {"atoms": 30, "mean_bader_charge_e": 0.0}}}, "net_bader_charge_e_per_nm2": {"lower Ir": -5.5, "RuAl": 10.9, "upper Ir": -5.5}}, "notes": ["r²SCAN found moments of up to 0.3 μB in the lower half, counting the slab's far faces. The other methods' single points lost them, so those moments may be an artefact of r²SCAN."], "structure": {"about": "The relaxed slab. Its first 30 atoms and its next 30 are perfect crystal, which the lower and the upper lead continue.", "cell_A": [[7.2312, 0.0, 0.0], [2.5246, 13.4921, 0.0], [0.0, 0.0, 42.0]], "atoms_A": [["Ir", 4.108, 4.807, 8.711], ["Ir", 6.687, 5.707, 8.711], ["Ir", 2.034, 6.606, 8.711], ["Ir", 4.613, 7.506, 8.711], ["Ir", 7.192, 8.405, 8.711], ["Ir", 2.539, 9.305, 8.711], ["Ir", 5.118, 10.204, 8.711], ["Ir", 7.696, 11.104, 8.711], ["Ir", 3.044, 12.003, 8.711], ["Ir", 5.623, 12.903, 8.711], ["Ir", 5.677, 0.31, 8.711], ["Ir", 1.024, 1.21, 8.711], ["Ir", 3.603, 2.109, 8.711], ["Ir", 6.182, 3.008, 8.711], ["Ir", 1.529, 3.908, 8.711], ["Ir", 5.135, 6.009, 6.5], ["Ir", 7.714, 6.909, 6.5], ["Ir", 3.061, 7.808, 6.5], ["Ir", 5.64, 8.708, 6.5], ["Ir", 8.218, 9.607, 6.5], ["Ir", 3.566, 10.507, 6.5], ["Ir", 6.145, 11.406, 6.5], ["Ir", 8.723, 12.306, 6.5], ["Ir", 4.071, 13.205, 6.5], ["Ir", 4.125, 0.612, 6.5], ["Ir", 6.704, 1.512, 6.5], ["Ir", 2.051, 2.411, 6.5], ["Ir", 4.63, 3.311, 6.5], ["Ir", 7.209, 4.21, 6.5], ["Ir", 2.556, 5.11, 6.5], ["Ir", 6.37, 4.329, 32.824], ["Ir", 3.791, 3.43, 32.824], ["Ir", 1.212, 2.53, 32.824], ["Ir", 5.865, 1.631, 32.824], ["Ir", 3.286, 0.731, 32.824], ["Ir", 3.232, 13.324, 32.824], ["Ir", 7.884, 12.425, 32.824], ["Ir", 5.306, 11.525, 32.824], ["Ir", 2.727, 10.626, 32.824], ["Ir", 7.379, 9.726, 32.824], ["Ir", 4.801, 8.827, 32.824], ["Ir", 2.222, 7.927, 32.824], ["Ir", 6.874, 7.028, 32.824], ["Ir", 4.296, 6.128, 32.824], ["Ir", 1.717, 5.229, 32.824], ["Ir", 7.396, 5.531, 35.034], ["Ir", 4.818, 4.632, 35.034], ["Ir", 2.239, 3.732, 35.034], ["Ir", 6.892, 2.833, 35.034], ["Ir", 4.313, 1.933, 35.034], ["Ir", 1.734, 1.034, 35.034], ["Ir", 6.387, 0.134, 35.034], ["Ir", 6.333, 12.727, 35.034], ["Ir", 3.754, 11.828, 35.034], ["Ir", 8.406, 10.928, 35.034], ["Ir", 5.828, 10.029, 35.034], ["Ir", 3.249, 9.129, 35.034], ["Ir", 7.901, 8.23, 35.034], ["Ir", 5.323, 7.33, 35.034], ["Ir", 2.744, 6.431, 35.034], ["Ir", 1.103, 1.184, 15.333], ["Ir", 3.642, 2.122, 15.451], ["Ir", 6.187, 3.03, 15.319], ["Ir", 1.509, 3.919, 15.431], ["Ir", 4.054, 4.865, 15.342], ["Ir", 6.641, 5.738, 15.347], ["Ir", 1.953, 6.674, 15.361], ["Ir", 4.572, 7.541, 15.257], ["Ir", 7.117, 8.45, 15.334], ["Ir", 2.565, 9.323, 15.255], ["Ir", 5.12, 10.223, 15.243], ["Ir", 7.797, 11.092, 15.353], ["Ir", 3.103, 11.995, 15.281], ["Ir", 5.727, 12.874, 15.364], ["Ir", 5.752, 0.312, 15.392], ["Ir", 2.057, 2.392, 13.152], ["Ir", 4.619, 3.298, 13.132], ["Ir", 7.195, 4.191, 13.148], ["Ir", 2.53, 5.093, 13.128], ["Ir", 5.108, 5.982, 13.126], ["Ir", 7.688, 6.896, 13.104], ["Ir", 3.037, 7.773, 13.105], ["Ir", 5.634, 8.694, 13.068], ["Ir", 8.221, 9.58, 13.114], ["Ir", 3.581, 10.502, 13.074], ["Ir", 6.178, 11.397, 13.109], ["Ir", 8.744, 12.303, 13.114], ["Ir", 4.102, 13.205, 13.108], ["Ir", 4.144, 0.6, 13.141], ["Ir", 6.715, 1.506, 13.124], ["Ir", 3.07, 3.604, 10.914], ["Ir", 5.656, 4.499, 10.905], ["Ir", 8.222, 5.4, 10.909], ["Ir", 3.578, 6.29, 10.892], ["Ir", 6.15, 7.199, 10.896], ["Ir", 8.738, 8.091, 10.891], ["Ir", 4.08, 9.001, 10.888], ["Ir", 6.676, 9.897, 10.892], ["Ir", 2.018, 10.803, 10.898], ["Ir", 4.607, 11.702, 10.894], ["Ir", 7.189, 12.605, 10.905], ["Ir", 0.003, 0.011, 10.904], ["Ir", 2.59, 0.912, 10.909], ["Ir", 5.152, 1.809, 10.913], ["Ir", 0.508, 2.707, 10.91], ["Ru", 2.615, 5.454, 17.549], ["Ru", 5.058, 8.854, 17.499], ["Ru", 7.298, 12.339, 17.55], ["Ru", 7.32, 2.165, 17.526], ["Ru", 4.966, 3.796, 17.536], ["Ru", 7.499, 7.131, 17.538], ["Ru", 2.469, 10.637, 17.511], ["Ru", 2.436, 0.518, 17.549], ["Al", 5.035, 6.325, 17.538], ["Al", 7.387, 9.735, 17.611], ["Al", 2.533, 13.142, 17.568], ["Al", 2.526, 2.986, 17.642], ["Al", 7.4, 4.647, 17.598], ["Al", 2.628, 8.049, 17.561], ["Al", 4.921, 11.427, 17.559], ["Al", 4.878, 1.321, 17.628], ["Ru", 3.778, 7.198, 19.637], ["Ru", 6.19, 10.594, 19.657], ["Ru", 6.105, 0.471, 19.686], ["Ru", 1.324, 3.822, 19.717], ["Ru", 6.169, 5.507, 19.665], ["Ru", 8.606, 8.883, 19.656], ["Ru", 3.788, 12.276, 19.65], ["Ru", 3.713, 2.154, 19.727], ["Al", 6.199, 8.045, 19.702], ["Al", 8.594, 11.43, 19.724], ["Al", 1.296, 1.304, 19.779], ["Al", 3.745, 4.675, 19.77], ["Al", 1.364, 6.35, 19.756], ["Al", 3.782, 9.738, 19.655], ["Al", 6.201, 13.124, 19.771], ["Al", 6.138, 2.988, 19.776], ["Ru", 4.975, 8.901, 21.81], ["Ru", 7.428, 12.254, 21.867], ["Ru", 7.345, 2.134, 21.882], ["Ru", 2.526, 5.529, 21.885], ["Ru", 7.365, 7.219, 21.854], ["Ru", 2.587, 10.568, 21.816], ["Ru", 2.516, 0.451, 21.9], ["Ru", 4.929, 3.845, 21.875], ["Al", 7.395, 9.736, 21.759], ["Al", 2.626, 13.094, 21.779], ["Al", 2.521, 2.99, 21.881], ["Al", 4.939, 6.376, 21.766], ["Al", 2.556, 8.05, 21.757], ["Al", 5.005, 11.42, 21.764], ["Al", 4.939, 1.298, 21.826], ["Al", 7.334, 4.682, 21.82], ["Ru", 6.224, 10.553, 24.007], ["Ru", 6.23, 0.385, 23.995], ["Ru", 1.223, 3.881, 24.03], ["Ru", 3.688, 7.267, 23.982], ["Ru", 8.576, 8.922, 24.004], ["Ru", 3.869, 12.203, 23.989], ["Ru", 3.816, 2.096, 24.033], ["Ru", 6.028, 5.594, 23.988], ["Al", 8.659, 11.398, 23.926], ["Al", 1.373, 1.297, 23.986], ["Al", 3.665, 4.675, 23.969], ["Al", 6.135, 8.072, 23.917], ["Al", 3.785, 9.735, 23.893], ["Al", 6.291, 13.07, 23.993], ["Al", 6.137, 2.989, 23.925], ["Al", 1.264, 6.396, 23.974], ["Ir", 3.239, 0.77, 26.264], ["Ir", 3.154, 13.393, 26.178], ["Ir", 7.839, 12.449, 26.168], ["Ir", 5.258, 11.579, 26.201], ["Ir", 2.716, 10.636, 26.094], ["Ir", 7.401, 9.734, 26.217], ["Ir", 4.851, 8.838, 26.09], ["Ir", 2.307, 7.899, 26.194], ["Ir", 6.947, 7.024, 26.167], ["Ir", 4.4, 6.101, 26.168], ["Ir", 1.768, 5.226, 26.272], ["Ir", 6.462, 4.323, 26.193], ["Ir", 3.78, 3.453, 26.287], ["Ir", 1.225, 2.555, 26.289], ["Ir", 5.783, 1.682, 26.19], ["Ir", 4.303, 1.92, 28.463], ["Ir", 1.707, 0.999, 28.429], ["Ir", 6.358, 0.12, 28.424], ["Ir", 6.307, 12.703, 28.403], ["Ir", 3.729, 11.812, 28.406], ["Ir", 8.396, 10.908, 28.385], ["Ir", 5.82, 10.018, 28.404], ["Ir", 3.258, 9.111, 28.384], ["Ir", 7.916, 8.225, 28.414], ["Ir", 5.343, 7.321, 28.399], ["Ir", 2.778, 6.431, 28.429], ["Ir", 7.417, 5.528, 28.429], ["Ir", 4.849, 4.621, 28.424], ["Ir", 2.252, 3.726, 28.466], ["Ir", 6.888, 2.803, 28.423], ["Ir", 5.347, 3.121, 30.643], ["Ir", 2.752, 2.226, 30.647], ["Ir", 7.41, 1.316, 30.644], ["Ir", 4.823, 0.424, 30.636], ["Ir", 4.776, 13.008, 30.64], ["Ir", 9.42, 12.118, 30.624], ["Ir", 6.855, 11.219, 30.628], ["Ir", 4.269, 10.323, 30.62], ["Ir", 8.938, 9.426, 30.624], ["Ir", 6.351, 8.527, 30.623], ["Ir", 3.789, 7.63, 30.627], ["Ir", 8.433, 6.728, 30.633], ["Ir", 5.86, 5.831, 30.631], ["Ir", 3.28, 4.926, 30.642], ["Ir", 7.919, 4.028, 30.639]]}, "run_times": ["r²SCAN relaxation of a bulk crystal, in our DFT code (1 atoms): 6 s on 8 vCPUs (AMD EPYC).", "r²SCAN relaxation of a bulk crystal, in our DFT code (2 atoms): 9 s on 16 vCPUs (AMD EPYC).", "r²SCAN relaxation of the bulk crystals on their common plane lattice, in our DFT code (2 atoms): 104 s on 16 vCPUs (AMD EPYC).", "search for the stack's forms with the learned potentials PET-MAD-XS and PET-MAD, 2 runs (214 atoms): 854 to 1,096 s each on 16 vCPUs (AMD EPYC).", "r²SCAN relaxation of the stack, in our DFT code, 3 runs (213 to 214 atoms): 1,206 to 2,898 s each on 32 vCPUs (AMD EPYC, AMD EPYC 9755).", "r²SCAN single point of a strained bulk crystal, in our DFT code (1 atoms): 88 s on 16 vCPUs (AMD EPYC).", "r²SCAN single point, in our DFT code, 3 runs (75 to 214 atoms): 124 to 305 s each on one H100.", "r²SCAN relaxation of one of the parted halves, in our DFT code (139 atoms): 30 s on one H100.", "PBEsol relaxation of a bulk crystal, in our DFT code (1 atoms): 5 s on 8 vCPUs (AMD EPYC).", "PBEsol single point, in our DFT code, 3 runs (75 to 214 atoms): 36 to 84 s each on one H100.", "RPBE relaxation of a bulk crystal, in our DFT code (1 atoms): 5 s on 8 vCPUs (AMD EPYC).", "RPBE single point, in our DFT code, 3 runs (75 to 214 atoms): 34 to 85 s each on one H100.", "r²SCAN relaxation of one of the parted halves, in our DFT code (75 atoms): 221 s on 16 vCPUs (AMD EPYC).", "r²SCAN single point, in our DFT code, in which at least one calculation stopped for want of memory: 587 s on 16 vCPUs (AMD EPYC).", "PBEsol single point, in our DFT code, in which at least one calculation stopped for want of memory: 205 s on 16 vCPUs (AMD EPYC).", "RPBE single point, in our DFT code, in which at least one calculation stopped for want of memory: 568 s on 16 vCPUs (Intel Xeon).", "r²SCAN transmission in our DFT code (364 atoms): 383 s on one H100.", "PBEsol transmission in our DFT code (364 atoms): 190 s on one H100.", "LAK transmission in our DFT code (364 atoms): 320 s on one H100.", "transmission in our DFT code, with no result as it ran out of memory: 186 s on one H100.", "PBEsol+SOC transmission in our DFT code, in which at least one calculation stopped for want of memory: 3 s on 32 vCPUs (Intel Xeon).", "PBEsol+SOC transmission in our DFT code (364 atoms): 2,354 s on one H100."]}